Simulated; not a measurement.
{"material": "amorphous Ge₀.₉Al₀.₁O₁.₉₅ on InAs", "family": "amorphous insulators on silicon, germanium and other cubic channels", "design": {"channel": "InAs", "host": "Ge", "guest": "Al", "share": 0.1, "nitrogen": 0}, "what": "one cell of amorphous Ge₀.₉Al₀.₁O₁.₉₅", "formula": "Al4Ge35O76", "method": "Quenched from the melt with the learned potential PET-MAD, which also gave the vibrations, and relaxed with its cell in r²SCAN (our DFT code). The gap with vibrations is from one snapshot, so its difference from the gap at rest is noisy. A gap is at Γ. It passes over one filled level for every 20 anions, and up to as many empty ones that are spread over fewer than ten atoms. The optical permittivity is from r²SCAN in VASP.", "check_against_measurements": {"summary": "This method failed its check, against internal photoemission from one group on 12 channels and photoemission from seven groups on silicon. Between channels, a change in the insulator's conduction edge over the channel's valence edge was 0.68 eV off (root mean square), where 0.5 was allowed and predicting no change gives 0.70. A change of insulator was 0.69 eV off for electrons, against 0.64, and 0.87 for holes, against 0.92. Without silica, both were about twice as far off as predicting no change. Against internal photoemission, the conduction edges of insulators other than silica lay 0.5 eV too low on silicon, on average, and 0.5 eV too high on germanium. Barriers for holes were 0.7 eV too high on average, and Al₂O₃'s and HfO₂'s on silicon 0.9 to 2.3 eV too high. Nine of the alloy channels weren't compared, SiGe among them. The channel's gap, which the barrier for electrons subtracts, is unchecked, as are the density, the permittivity and the bonds.", "properties": {}}, "caveats": ["By our own rule, a cell is partly crystallised if its cations' strongest Bragg peak is over half a perfect crystal's. Glassy ones have 0.15 to 0.4 of it, and some lie between.", "The hybrid's gaps of these glasses can miss those of real films by about 2 eV either way. Silica's is 9.9 eV against a measured 8.9 (Afanas'ev and Stesmans, 2000)."], "quench_ps": 15.0, "partly_crystallised": false, "density_g_cm3": 3.516, "optical_permittivity_zz": 2.616, "gap_ev": {"r2scan": 3.583, "hse06": 4.789, "dielectric_dependent_pbe0": 6.951, "dielectric_dependent_pbe0_with_vibrations": 6.65}, "cations": {"Al": {"anions_around": 4.0, "median_bond_angstrom": 1.745}, "Ge": {"anions_around": 4.114, "median_bond_angstrom": 1.746}}, "largest_force_left_ev_angstrom": 0.042, "structure_from_learned_potential": {"lattice_angstrom": [[12.255, 0.0, 0.0], [0.0, 12.255, 0.0], [0.0, 0.0, 12.255]], "sites_fractional": [["O", 0.9398, 0.123, 0.6965], ["Al", 0.5842, 0.151, 0.6784], ["O", 0.0215, 0.297, 0.7351], ["O", 0.8821, 0.2578, 0.9169], ["Ge", 0.9365, 0.997, 0.6222], ["O", 0.0025, 0.5056, 0.6446], ["Ge", 0.1924, 0.7148, 0.3611], ["O", 0.1028, 0.6922, 0.7471], ["Ge", 0.7705, 0.0681, 0.0589], ["O", 0.2405, 0.6748, 0.9311], ["O", 0.1496, 0.9059, 0.8911], ["Ge", 0.2575, 0.4265, 0.17], ["O", 0.2677, 0.1005, 0.9839], ["Ge", 0.9282, 0.0897, 0.3641], ["O", 0.5424, 0.9522, 0.9734], ["O", 0.4794, 0.8411, 0.7622], ["Ge", 0.0068, 0.12, 0.1713], ["Ge", 0.4269, 0.1642, 0.4528], ["O", 0.3324, 0.8836, 0.0451], ["Ge", 0.8614, 0.8236, 0.0704], ["O", 0.4633, 0.2024, 0.3183], ["O", 0.256, 0.3061, 0.6937], ["O", 0.9211, 0.9101, 0.755], ["O", 0.6599, 0.4611, 0.584], ["O", 0.539, 0.805, 0.1436], ["Ge", 0.7015, 0.9342, 0.5978], ["O", 0.1476, 0.7292, 0.4957], ["O", 0.0933, 0.2116, 0.1117], ["Ge", 0.0948, 0.8718, 0.1948], ["O", 0.3258, 0.6334, 0.7245], ["O", 0.4982, 0.7286, 0.9479], ["Ge", 0.0277, 0.8049, 0.5141], ["O", 0.8355, 0.9347, 0.5443], ["O", 0.4707, 0.8075, 0.3548], ["O", 0.5183, 0.1776, 0.0077], ["O", 0.1271, 0.7727, 0.0943], ["O", 0.9333, 0.1994, 0.2715], ["Ge", 0.9162, 0.5676, 0.0721], ["Ge", 0.1982, 0.2201, 0.0166], ["O", 0.5127, 0.0954, 0.7888], ["O", 0.4088, 0.0221, 0.4339], ["Ge", 0.6433, 0.8708, 0.2101], ["Ge", 0.0437, 0.5127, 0.2832], ["O", 0.8261, 0.3051, 0.5865], ["Al", 0.8602, 0.8644, 0.3164], ["Ge", 0.7231, 0.3653, 0.6688], ["O", 0.848, 0.4739, 0.9958], ["O", 0.8795, 0.6712, 0.7892], ["O", 0.9242, 0.5214, 0.207], ["O", 0.7092, 0.1689, 0.1376], ["O", 0.5189, 0.18, 0.5562], ["Ge", 0.6161, 0.2592, 0.0705], ["O", 0.4266, 0.4245, 0.5815], ["O", 0.1705, 0.4844, 0.819], ["Ge", 0.9927, 0.2046, 0.8456], ["Ge", 0.4307, 0.7003, 0.4397], ["O", 0.048, 0.5749, 0.0188], ["O", 0.0563, 0.9312, 0.5786], ["O", 0.1858, 0.8459, 0.301], ["O", 0.9483, 0.1168, 0.503], ["Ge", 0.4835, 0.3384, 0.282], ["Ge", 0.1695, 0.6449, 0.0497], ["O", 0.789, 0.4306, 0.7799], ["Ge", 0.5406, 0.4663, 0.5072], ["Ge", 0.2112, 0.6176, 0.8047], ["O", 0.5288, 0.6027, 0.466], ["O", 0.1287, 0.9832, 0.1086], ["O", 0.6737, 0.3383, 0.9679], ["O", 0.5542, 0.6507, 0.7377], ["O", 0.6394, 0.2716, 0.7272], ["O", 0.262, 0.5598, 0.1187], ["O", 0.7148, 0.0762, 0.9285], ["O", 0.3994, 0.7649, 0.5623], ["Ge", 0.3022, 0.355, 0.5703], ["Ge", 0.223, 0.9624, 0.997], ["O", 0.3172, 0.6487, 0.3695], ["O", 0.2772, 0.3278, 0.0657], ["O", 0.6058, 0.8977, 0.5023], ["O", 0.0475, 0.3064, 0.5233], ["O", 0.0213, 0.0775, 0.8916], ["Ge", 0.5661, 0.0788, 0.9148], ["O", 0.5597, 0.3491, 0.1626], ["Ge", 0.468, 0.8439, 0.0249], ["Al", 0.156, 0.3528, 0.779], ["O", 0.7462, 0.9201, 0.1009], ["Ge", 0.5807, 0.7588, 0.8323], ["O", 0.9103, 0.0625, 0.0804], ["Ge", 0.8176, 0.8009, 0.7853], ["O", 0.1281, 0.2679, 0.8977], ["O", 0.9152, 0.8611, 0.9476], ["O", 0.5893, 0.9804, 0.2833], ["O", 0.9443, 0.853, 0.1877], ["Ge", 0.9498, 0.2396, 0.6023], ["O", 0.969, 0.8168, 0.388], ["O", 0.0018, 0.5043, 0.4177], ["Ge", 0.5152, 0.9354, 0.3995], ["O", 0.8243, 0.0007, 0.3339], ["O", 0.2094, 0.4587, 0.5256], ["O", 0.363, 0.4131, 0.2641], ["O", 0.1089, 0.6397, 0.2726], ["Ge", 0.9826, 0.639, 0.6934], ["O", 0.1324, 0.4097, 0.2392], ["O", 0.6916, 0.0588, 0.6573], ["Al", 0.0119, 0.9382, 0.8729], ["O", 0.9381, 0.7252, 0.5897], ["O", 0.7154, 0.8207, 0.6848], ["Ge", 0.0674, 0.4477, 0.5294], ["O", 0.8338, 0.686, 0.0721], ["O", 0.0406, 0.0265, 0.2816], ["O", 0.7418, 0.7957, 0.2769], ["Ge", 0.7973, 0.375, 0.9102], ["O", 0.3101, 0.2441, 0.479], ["O", 0.7123, 0.7889, 0.8865], ["Ge", 0.4332, 0.7208, 0.6927], ["O", 0.5616, 0.394, 0.3865]]}, "structure_after_r2scan": {"lattice_angstrom": [[11.943, 0.285, -0.203], [0.285, 12.165, -0.184], [-0.203, -0.184, 12.578]], "sites_fractional": [["O", 0.9379, 0.1212, 0.6923], ["Al", 0.5786, 0.153, 0.6852], ["O", 0.0332, 0.2863, 0.7285], ["O", 0.8909, 0.2643, 0.9124], ["Ge", 0.9323, 0.9875, 0.6361], ["O", 0.9948, 0.5019, 0.6385], ["Ge", 0.1936, 0.7083, 0.3625], ["O", 0.0983, 0.6904, 0.7492], ["Ge", 0.7718, 0.0694, 0.0626], ["O", 0.2391, 0.6664, 0.936], ["O", 0.148, 0.8962, 0.8984], ["Ge", 0.2575, 0.4241, 0.1739], ["O", 0.2716, 0.092, 0.988], ["Ge", 0.9404, 0.0959, 0.3608], ["O", 0.5271, 0.9539, 0.9638], ["O", 0.4576, 0.8348, 0.7629], ["Ge", 0.0201, 0.1152, 0.1685], ["Ge", 0.4281, 0.171, 0.4504], ["O", 0.3325, 0.8752, 0.0541], ["Ge", 0.8685, 0.8285, 0.0748], ["O", 0.4746, 0.2019, 0.3226], ["O", 0.2692, 0.3193, 0.686], ["O", 0.9103, 0.9072, 0.7608], ["O", 0.6647, 0.4644, 0.5894], ["O", 0.5479, 0.8065, 0.1407], ["Ge", 0.6949, 0.9334, 0.5927], ["O", 0.1573, 0.7248, 0.4963], ["O", 0.0905, 0.2113, 0.1018], ["Ge", 0.1016, 0.8763, 0.2019], ["O", 0.3208, 0.6252, 0.7264], ["O", 0.5041, 0.7268, 0.9481], ["Ge", 0.0338, 0.8018, 0.5202], ["O", 0.8314, 0.9436, 0.5444], ["O", 0.4587, 0.8083, 0.3544], ["O", 0.5132, 0.1815, 0.0141], ["O", 0.1272, 0.7718, 0.1009], ["O", 0.948, 0.2005, 0.2681], ["Ge", 0.9101, 0.5694, 0.0721], ["Ge", 0.2012, 0.218, 0.0163], ["O", 0.5051, 0.1121, 0.7952], ["O", 0.3965, 0.0317, 0.4253], ["Ge", 0.6478, 0.8763, 0.2118], ["Ge", 0.0367, 0.5105, 0.2839], ["O", 0.8294, 0.303, 0.5888], ["Al", 0.867, 0.8723, 0.32], ["Ge", 0.7259, 0.364, 0.6712], ["O", 0.8312, 0.4829, 0.9955], ["O", 0.8728, 0.6688, 0.7787], ["O", 0.9173, 0.5219, 0.2016], ["O", 0.7133, 0.1761, 0.1391], ["O", 0.5163, 0.1767, 0.56], ["Ge", 0.6147, 0.2658, 0.0709], ["O", 0.4278, 0.4446, 0.5708], ["O", 0.1668, 0.4806, 0.8214], ["Ge", 0.9989, 0.2039, 0.8387], ["Ge", 0.435, 0.6993, 0.4368], ["O", 0.043, 0.5745, 0.0198], ["O", 0.0587, 0.922, 0.5986], ["O", 0.1954, 0.8384, 0.3046], ["O", 0.9596, 0.1167, 0.4975], ["Ge", 0.4915, 0.337, 0.2858], ["Ge", 0.1676, 0.6424, 0.0507], ["O", 0.7858, 0.4311, 0.7844], ["Ge", 0.5489, 0.4716, 0.5035], ["Ge", 0.2094, 0.6123, 0.8093], ["O", 0.5463, 0.6059, 0.4565], ["O", 0.1311, 0.984, 0.1124], ["O", 0.6702, 0.3346, 0.9669], ["O", 0.5535, 0.6468, 0.7366], ["O", 0.6423, 0.2727, 0.7249], ["O", 0.2609, 0.5561, 0.1238], ["O", 0.7111, 0.0729, 0.935], ["O", 0.3954, 0.7536, 0.5605], ["Ge", 0.3055, 0.3699, 0.5656], ["Ge", 0.2223, 0.9578, 0.001], ["O", 0.3233, 0.638, 0.3678], ["O", 0.281, 0.3228, 0.0714], ["O", 0.5994, 0.9041, 0.4933], ["O", 0.0525, 0.304, 0.523], ["O", 0.0225, 0.0755, 0.8855], ["Ge", 0.5587, 0.0822, 0.9178], ["O", 0.56, 0.3544, 0.1674], ["Ge", 0.4717, 0.8442, 0.0254], ["Al", 0.1656, 0.3477, 0.7755], ["O", 0.7461, 0.9255, 0.1069], ["Ge", 0.5698, 0.7579, 0.8306], ["O", 0.9158, 0.0593, 0.0809], ["Ge", 0.8052, 0.7987, 0.7715], ["O", 0.1398, 0.263, 0.8919], ["O", 0.9166, 0.8648, 0.9563], ["O", 0.5783, 0.9829, 0.2821], ["O", 0.9487, 0.8543, 0.1947], ["Ge", 0.9583, 0.2326, 0.5965], ["O", 0.9779, 0.8274, 0.3963], ["O", 0.9883, 0.4966, 0.411], ["Ge", 0.504, 0.9382, 0.3913], ["O", 0.8311, 0.0119, 0.3309], ["O", 0.2021, 0.4695, 0.5218], ["O", 0.3635, 0.4112, 0.2709], ["O", 0.1, 0.6371, 0.2802], ["Ge", 0.9793, 0.637, 0.688], ["O", 0.1313, 0.4071, 0.238], ["O", 0.6811, 0.0461, 0.6741], ["Al", 0.0064, 0.9352, 0.8788], ["O", 0.9396, 0.7228, 0.5835], ["O", 0.712, 0.8107, 0.6625], ["Ge", 0.0593, 0.4462, 0.5233], ["O", 0.8292, 0.6948, 0.0732], ["O", 0.0543, 0.0223, 0.2806], ["O", 0.7475, 0.8027, 0.284], ["Ge", 0.792, 0.3767, 0.9108], ["O", 0.3118, 0.2612, 0.4705], ["O", 0.7043, 0.8024, 0.8707], ["Ge", 0.4233, 0.7119, 0.6894], ["O", 0.5732, 0.389, 0.3907]]}, "run_times": ["r²SCAN and HSE06 on the channel's crystal in our DFT code (8 atoms): 52 s on 16 vCPUs (AMD EPYC).", "melt, quench and vibrations of the glass with PET-MAD, 6 runs (115 atoms): 907 to 3,920 s each on 4 vCPUs (AMD EPYC, Intel Xeon).", "r²SCAN relaxation of the glass in our DFT code, 6 runs (115 atoms): 128 to 476 s each on 16 vCPUs (AMD EPYC, Intel Xeon).", "levels of the glass in our DFT code, once with HSE06 and twice with dielectric-dependent PBE0, 6 runs (115 atoms): 392 to 1,211 s each on 16 vCPUs (AMD EPYC).", "melt and quench of the insulator on the channel with PET-MAD, 10 runs (271 atoms): 634 to 6,049 s each on 16 vCPUs (AMD EPYC, Intel Xeon).", "r²SCAN relaxation of the stack in our DFT code, 10 runs (271 atoms): 343 to 614 s each on 16 vCPUs (AMD EPYC, Intel Xeon)."]}